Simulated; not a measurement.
{"formula": "Hf3ZrP4", "space_group": "P3m1", "property": "relaxed structure and formation energy", "method": {"name": "r²SCAN", "program": "dft", "known_error": "On compounds other than oxides and halides in our tests, it missed measured formation enthalpies by 0.06 eV per atom and volumes by 1.6% on average. Its competing phases and elements may have used any of our builds. Put on one zero, their energies agreed within 0.13 meV per atom in nine of ten, but about one magnetic run in fifty ended in another state."}, "notes": ["A learned potential took the relaxation's first steps, and DFT finished it. No distortion of lower symmetry was looked for, except any that an order of spins or orbitals brings, so the crystal may be unstable against one.", "The values with spin–orbit coupling rest on a further run, with no atom moved. All the others leave it out.", "The hull is built from a list of measured and predicted phases of these elements, in the same method. Most of those were relaxed by a learned potential and then loosely by DFT, which in a few left the potential's cell as it was.", "In our tests the cohesive energies of 22 transition metals missed by 0.4 eV per atom on average, and a compound carries its elements' errors in proportion.", "The states at the Fermi level are averaged over about 0.1 eV.", "A label such as Hf1 counts that element's sites, in the structure's order.", "The formation energy is relative to hcp Hf, ω-Zr (lower in r²SCAN than its usual form) and black P (measured enthalpies usually start from red P or else from white P, which lies higher).", "Our list of phases has no other structure of this formula, so none was compared."], "values": {"formation_energy_eV_per_atom": -1.468, "energy_above_hull_meV_per_atom": 0, "cohesive_energy_eV_per_atom": 6.26, "band_gap_eV": 0.0, "states_at_fermi_level_per_eV_per_atom": 0.28, "unenhanced_sommerfeld_coefficient_mJ_per_K2_per_mol_of_atoms": 0.65, "density_g_per_cm3": 8.58, "volume_Å3_per_atom": 18.15, "magnetic_order": "none", "formation_energy_with_spin_orbit_eV_per_atom": -1.467, "band_gap_with_spin_orbit_eV": 0.0, "states_at_fermi_level_with_spin_orbit_per_eV_per_atom": 0.27, "dimensions_of_bonding": 3, "is_polar": true, "nearest_neighbours_Å": {"Hf–P": 2.55, "Zr–P": 2.58}, "neighbours": {"Hf1": "6 P (3 at 2.55 and 3 at 2.69 Å), 7 Hf (1 at 3.30 and 6 at 3.68 Å) and 3 Zr at 3.59 Å [HfP₆ octahedron]", "Hf2": "6 P (3 at 2.56 and 3 at 2.69 Å) and 10 Hf (1 at 3.30, 3 at 3.57 and 6 at 3.68 Å) [HfP₆ octahedron]", "Hf3": "6 P (3 at 2.56 and 3 at 2.68 Å), 1 Zr at 3.34 Å and 9 Hf (3 at 3.57 and 6 at 3.68 Å) [HfP₆ octahedron]", "Zr": "6 P (3 at 2.58 and 3 at 2.72 Å), 4 Hf (1 at 3.34 and 3 at 3.59 Å) and 6 Zr at 3.68 Å [ZrP₆ octahedron, angles 85 to 92°]", "P1": "3 Hf at 2.68 Å and 3 Zr at 2.72 Å", "P2": "6 Hf at 2.69 Å", "P3": "6 Hf at 2.56 Å", "P4": "3 Hf at 2.55 Å and 3 Zr at 2.58 Å"}, "lowest_mixture_of_other_formulas": [{"formula": "HfP", "space_group": "P6_3/mmc", "share_of_atoms": 0.5, "formation_energy_eV_per_atom": -1.437, "structure_is_from": "the Materials Project"}, {"formula": "HfZrP2", "space_group": "P6_3mc", "share_of_atoms": 0.5, "formation_energy_eV_per_atom": -1.501, "structure_is_from": "OQMD"}], "energy_above_that_mixture_meV_per_atom": 0}, "structure": {"cell": {"a": 3.676, "c": 12.404}, "sites": [["Hf", "1a", 0, 0, 0], ["Hf", "1a", 0, 0, 0.2661], ["Hf", "1b", "1/3", "2/3", 0.4978], ["Zr", "1b", "1/3", "2/3", 0.767], ["P", "1a", 0, 0, 0.6296], ["P", "1b", "1/3", "2/3", 0.1334], ["P", "1c", "2/3", "1/3", 0.3819], ["P", "1c", "2/3", "1/3", 0.8856]], "relaxed_in": "r²SCAN", "before_relaxation": {"source": "a calculated one from the Open Quantum Materials Database", "space_group": "P3m1", "cell": {"a": 3.673, "c": 12.456}, "sites": [["Hf", "1a", 0, 0, 0], ["Hf", "1a", 0, 0, 0.2662], ["Hf", "1b", "1/3", "2/3", 0.4979], ["Zr", "1b", "1/3", "2/3", 0.7672], ["P", "1a", 0, 0, 0.6296], ["P", "1b", "1/3", "2/3", 0.1333], ["P", "1c", "2/3", "1/3", 0.3821], ["P", "1c", "2/3", "1/3", 0.8857]]}}, "notes_on_the_results": {"notes": ["Through its 6 P, Hf1 shares a face with 1 Hf, edges with 6 Hf and 3 Zr, and corners with 6 Hf (Hf–P–Hf 134°) and 3 Zr. Through its 6 P, Hf2 shares a face with 1 Hf, edges with 9 Hf, and corners with 9 Hf (Hf–P–Hf 134 to 180°). Through its 6 P, Hf3 shares a face with 1 Zr, edges with 9 Hf, and corners with 3 Hf (Hf–P–Hf 180°) and 6 Zr. Through its 6 P, Zr shares a face with 1 Hf, edges with 3 Hf and 6 Zr, and corners with 9 Hf.", "The relaxed crystal is itself among the listed phases, one from OQMD.", "No lower state came from starting with parallel spins.", "Its electrons could fill whole bands, but these overlap the next by at least 1.08 eV."]}, "run_times": {"relaxation_and_ground_state": ["The learned potential PET-MAD, first guess at the structure, which DFT may not use (8 atoms): 19 s on 4 vCPUs (Intel Xeon).", "r²SCAN single point, 5 runs (8 atoms): from 9 s (225 k-points, light settings) to 24 s (784 k-points) on 4 vCPUs, summing to 71 s.", "r²SCAN relaxation (8 atoms, 300 k-points, 4 steps): 7 s on 16 vCPUs (AMD EPYC).", "r²SCAN single point with band energies (8 atoms, 432 k-points, bands at 182 k-points): 15 s on 16 vCPUs (AMD EPYC).", "r²SCAN single point with density of states (8 atoms, 144 k-points, 1,152-point k-mesh for the density of states): 21 s on 4 vCPUs (AMD EPYC).", "r²SCAN+SOC single point with density of states (8 atoms, 144 k-points, 1,152-point k-mesh for the density of states): 27 s on 16 vCPUs (AMD EPYC).", "Together these used 20 vCPU-minutes."]}}